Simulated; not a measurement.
{"formula": "ZnCoSnO4", "space_group": "Imma", "property": "band gap and magnetic moments under pressure", "method": {"name": "r²SCAN+U (U = 2.3 eV on Co), from cells of slightly less and more volume with the shape and atoms relaxed, at 0 K", "program": "dft", "known_error": "In our tests of r²SCAN on nine mostly stiff crystals without moments, the gap's dE/d ln V was on average 1.0 eV from the measured one and its dE/dP 7 meV per GPa, though a soft crystal's error per GPa can be many times that, and those tests say nothing of a magnet's slopes."}, "notes": ["The slopes leave out spin–orbit coupling, which can change them.", "The remaining notes are on the crystal's structure and ground state.", "In our tests on oxides, the gap in r²SCAN with a U missed measured ones by 0.5 eV on average, and was about as often too wide as too narrow.", "r²SCAN+U can choose the wrong magnetic order, or give one to a crystal that really has none."], "structure": {"cell": {"a": 5.982, "b": 6.237, "c": 8.691}, "sites": [["Zn", "4e", 0, 0.25, 0.6405], ["Co", "4c", 0.25, 0.25, 0.25], ["Sn", "4a", 0, 0, 0], ["O", "8h", 0, 0.016, 0.2344], ["O", "8i", 0.2333, 0.25, 0.0015]], "relaxed_in": "r²SCAN+U (U = 2.3 eV on Co)", "starting_structure": "a calculated one from the Alexandria database"}, "values": {"gap_slope_with_pressure_meV_per_GPa": 14.9, "gap_slope_with_log_volume_eV": -2.41, "least_direct_gap_slope_with_log_volume_eV": -2.41, "log_moment_slope_with_log_volume": 0.07, "hydrostatic_bulk_modulus_GPa": 162}, "ground_state": {"method": "r²SCAN+U", "program": "dft", "energy_above_hull_meV_per_atom": 0, "band_gap_eV": 1.36, "band_gap_with_spin_orbit_eV": 1.36, "magnetic_order": "antiferromagnetic"}, "notes_on_the_results": {"notes": ["With 2% less and more volume (steps of 0.02 in ln V), and the shape and atoms relaxed, in the same magnetic order, the pressure changes by +3.39 and −3.10 GPa, which is a bulk modulus of 162 GPa. Each 1% of volume changes a by 0.41%, b by 0.25% and c by 0.34%.", "The r²SCAN+U gap changes by +49 meV when squeezed and by −48 meV when stretched, so dE/d ln V is −2.41 eV and dE/dP is 14.9 meV per GPa.", "The gap stays direct, so the least direct gap has nearly the same slope.", "The integral of the spin density's size, which is 0.42 μB per atom, changes by −0.14% when squeezed and by +0.13% when stretched, so d ln m/d ln V is 0.07."]}, "run_times": {"this_property": ["r²SCAN+U relaxation in a fixed cell, 6 runs (28 atoms, 120 k-points, spin-polarised): from 38 s (4 steps) to 51 s (5 steps) on 16 vCPUs (AMD EPYC), summing to 4.3 min.", "r²SCAN+U single point with band energies, 3 runs (28 atoms, 120 k-points, bands at 47 k-points, spin-polarised): 40 to 59 s each on 16 vCPUs (AMD EPYC), summing to 2.3 min.", "Together these used 1.8 vCPU-hours."]}}